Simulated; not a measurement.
{"what": "The passage of one Zn atom through monolayer 1H-MoSe₂ with a vacancy of one Mo and all its six Se neighbours.", "series": ["Metals through monolayer 1H-MoSe₂ with a vacancy of one Mo and all its six Se neighbours (the metal changes)", "Zn through openings in monolayer 1H-MoSe₂ (the opening changes)"], "method": "Plane-wave PAW DFT in our DFT code, with a smooth cutoff about 450 eV, Gaussian smearing of 0.01 eV, a dipole correction and a search for lower electronic states at each minimum and top. Structures, and every value that names no other method, are from r²SCAN+rVV10 on Γ alone, at its own lattice constant. The values of HSE06+rVV10, rev-vdW-DF2, RPBE are single points at those structures, and not their own minima or saddles. HSE06's rVV10 has our DFT code's own fitted damping. RPBE has no dispersion. Each value under energies includes the change that r²SCAN+rVV10 gave on a Γ-centred 3×3 k-mesh. The periodic cell is neutral, with one guest, and the sheet free-standing, with no substrate, metal film or field. Energies are static, with no zero-point or thermal terms, and with collinear spin and no spin–orbit coupling.", "search": "The learned potential PET-MAD-S 1.6 proposed the structures: it dropped the atom on up to ten spots of each face (or of one, where they're alike) and put it at 16 random places in the sheet, all within 3.9 Å of the defect's middle. The minima and tops given here were then relaxed in r²SCAN+rVV10, with every atom free and the cell fixed, the tops by a climbing elastic band. The atom was also dropped into the widest channel in r²SCAN+rVV10 itself. The path is the lowest over all those hops, which may be joined through copies by symmetry. Hops that looked far lower than the highest weren't climbed. No path was tried on which the atom stays behind in place of one of the sheet's, so a lower route may exist.", "lab_check": "The barriers are unchecked, as we found no measured one for a metal's passage through a known opening. Against related measurements, mostly on supported sheets or bulk crystals, r²SCAN+rVV10 missed two of our marks. Taking a top under the free atom's energy plus 0.3 eV as passable, it gave 4 of 5 reported outcomes (3 of them inferred with DFT's help), but not the only one that was blocked, Au at bilayer silica. For K on graphene it gave a binding 46% (0.46 eV) stronger, and a height just over 7% lower, than those on graphite, against marks of 25% and 7%. It met our marks on 6 bond lengths in graphene's holes (1.2% off on average; 4 are EXAFS fits of N-doped carbon powders) and on adatoms' sites and magnetism (5 of 6 right, but not Co's site).", "known_errors": "The search can miss a lower path or minimum. A second one, with other random starts and twice the effort, moved 5 of 58 random cases' barriers by over 0.1 eV: one down by 0.4 eV (53%), and four up by 8 to 14%. Another learned potential led DFT to a barrier over 0.1 eV lower in 2 of 27 (by 4 to 5%), and to such a deeper minimum in 1 of 28 (by 7% of its binding). Cells about twice as large moved 10 barriers by 0.05 eV on average (1.5% of their mean, but 45% of the smallest), and their binding energies by up to 7%, though the cases that depend most on the k-mesh weren't among them. In 4 cases VASP, on the same structures, differed by up to 0.02 eV in the barrier (at most 8%) and up to 0.13 eV in the binding energy (29% of that one).", "definitions": "A minimum counts if the guest has pulled none of the sheet's atoms from its place and lies within 4.7 Å of the defect's axis, or else only where no other was found. A landing is the lowest such one that an atom dropped from that side relaxed into, which can lie within the sheet, or at which the proposed paths stopped at over 2.2 Å from the middle on that side, if the way from there has the same top. A barrier is the path's top over that landing, so it leaves out the energy to get away again afterwards. The binding energy is the free atom's and the empty sheet's, less that of the deepest minimum that counts, which needn't lie on the path. A height is over the sheet's middle plane, as that lies about the atom. The solid metal is hcp Zn.", "empty_sheet": {"cell": "Mo26Se48", "unstrained_lattice_constant_A": 3.304, "faces_are_alike": true, "widest_straight_channel_radius_to_the_nuclei_A": 3.23, "cell_moment_muB": {"r²SCAN+rVV10": 4.0, "HSE06+rVV10": 4.0, "rev-vdW-DF2": 0.01, "RPBE": 4.0}, "highest_filled_and_lowest_empty_level_from_the_upper_vacuum_eV": {"r²SCAN+rVV10": [-5.34, -5.01], "HSE06+rVV10": [-5.64, -4.82]}, "about": "This is the lowest form that was found from starts near the plain cut. One whose atoms have hopped to other sites could be lower.", "largest_move_as_the_opening_relaxed_A": 0.41}, "free_atom_moment_muB": {"r²SCAN+rVV10": 0.0, "HSE06+rVV10": 0.0, "rev-vdW-DF2": 0.0, "RPBE": 0.0}, "outcome": "From above the atom relaxes as far as it does from below, so no barrier was found on the way in. What holds it back is the depth of its minimum. In r²SCAN+rVV10 the opening holds the atom 3.2 eV more tightly than the perfect sheet does, so getting away costs more than passing.", "energies": {"barrier_from_above_eV": {"r²SCAN+rVV10": 0.0}, "binding_energy_eV": {"r²SCAN+rVV10": 3.38, "HSE06+rVV10": 3.12, "rev-vdW-DF2": 2.89, "RPBE": 2.63}, "deepest_minimum_over_the_solid_metal_eV": {"r²SCAN+rVV10": -1.7}, "deepest_minimum_over_an_adatom_on_the_perfect_sheet_eV": {"r²SCAN+rVV10": -3.18, "HSE06+rVV10": -2.89, "rev-vdW-DF2": -2.74, "RPBE": -2.77}}, "agreement": {"binding_energy": "The 4 functionals span 0.75 eV (22% of r²SCAN+rVV10's value), and agree on the sign."}, "landing_from_above": {"height_A": -0.0, "nearest_neighbours_A": {"Mo": [2.99, 3.0, 3.07, 3.08, 3.1, 3.11]}, "guest_hirshfeld_moment_muB": 0.02, "guest_bader_charge_e": 0.03, "largest_move_of_a_sheet_atom_A": 0.26, "cell_moment_muB": {"r²SCAN+rVV10": 2.0, "HSE06+rVV10": 2.0, "rev-vdW-DF2": 2.0, "RPBE": 2.0}, "highest_filled_and_lowest_empty_level_from_the_upper_vacuum_eV": {"r²SCAN+rVV10": [-5.43, -5.24], "HSE06+rVV10": [-5.68, -5.28]}}, "structures": {"about": "Cartesian positions in Å, from r²SCAN+rVV10, of the guest and of 24 of the sheet's atoms about its way.", "cell": [[14.866, 8.583, 0.0], [-14.866, 8.583, 0.0], [0.0, 0.0, 17.0]], "empty": ["Mo 3.23 -0.29 0.00", "Se 4.89 -0.98 1.68", "Se 4.89 -0.98 -1.68", "Se -2.96 1.71 1.56", "Se -2.96 1.71 -1.56", "Mo -1.33 2.95 0.00", "Se -1.60 4.72 1.68", "Se -1.60 4.72 -1.68", "Mo 1.36 2.97 0.00", "Se 2.98 1.72 1.58", "Se 2.98 1.72 -1.58", "Se 1.60 4.74 1.69", "Se 1.60 4.74 -1.69", "Mo -1.89 -2.66 0.00", "Se 0.00 -3.44 1.58", "Se 0.00 -3.44 -1.58", "Mo 1.86 -2.65 0.00", "Se 3.29 -3.75 1.69", "Se 3.29 -3.75 -1.68", "Se -3.30 -3.76 1.69", "Se -3.30 -3.76 -1.69", "Se -4.89 -0.98 1.68", "Se -4.89 -0.98 -1.68", "Mo -3.22 -0.32 0.00"], "landing_from_above": ["Zn 0.00 0.07 0.00", "Mo 3.07 -0.17 0.00", "Se 4.81 -0.93 1.65", "Se 4.81 -0.93 -1.64", "Se -3.03 1.75 1.64", "Se -3.03 1.75 -1.64", "Mo -1.38 2.73 0.00", "Se -1.60 4.62 1.64", "Se -1.60 4.62 -1.64", "Mo 1.38 2.73 0.00", "Se 3.03 1.75 1.64", "Se 3.03 1.75 -1.64", "Se 1.60 4.62 1.64", "Se 1.60 4.62 -1.64", "Mo -1.66 -2.55 0.00", "Se 0.00 -3.47 1.65", "Se 0.00 -3.47 -1.65", "Mo 1.66 -2.55 0.00", "Se 3.20 -3.70 1.64", "Se 3.20 -3.70 -1.63", "Se -3.20 -3.70 1.63", "Se -3.20 -3.70 -1.64", "Se -4.81 -0.93 1.64", "Se -4.81 -0.93 -1.64", "Mo -3.06 -0.17 0.00"]}, "run_times": ["relaxation with r²SCAN+rVV10 in our DFT code (3 atoms): 7 s on 8 vCPUs (AMD EPYC).", "starting structures, relaxed by the learned potential PET-MAD-S 1.6 (74 atoms): 54 s on 4 vCPUs (AMD EPYC).", "r²SCAN+rVV10 relaxations in our DFT code, with searches for lower electronic states, 22 runs (74 to 75 atoms): 1,106 to 3,101 s each on 16 vCPUs (AMD EPYC, Intel Xeon).", "a search for resting places and paths, by the learned potential PET-MAD-S 1.6 (75 atoms): 220 s on 8 vCPUs (AMD EPYC).", "single points in our DFT code, with searches for lower electronic states, by r²SCAN+rVV10, rev-vdW-DF2, RPBE, 3 runs (1 to 75 atoms): 27 to 1,983 s each on 16 vCPUs (AMD EPYC).", "HSE06+rVV10 single point in our DFT code, started from r²SCAN+rVV10's, with searches for lower electronic states, 2 runs (74 to 75 atoms): 171 to 257 s each on one H100.", "HSE06+rVV10 single point in our DFT code, started from r²SCAN+rVV10's, with searches for lower electronic states (1 atoms): 12 s on one H200.", "r²SCAN+rVV10 relaxation of the solid metal in our DFT code (2 atoms): 20 s on 8 vCPUs (AMD EPYC)."]}